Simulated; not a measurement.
{"formula": "Cu6Se2S", "space_group": "C2/m", "property": "optical response and colour of a metal", "method": {"name": "r²SCAN", "program": "dft", "known_error": "In our tests on 21 metals, its reflectance near 633 nm missed the measured one by 4 percentage points in the median, but by 19 to 28 in copper, TiN and AuAl₂, and in an earlier test by 38 in VN."}, "notes": ["The spectrum is that of independent particles, without local fields or spin–orbit coupling. The free electrons' damping isn't calculated, but taken as 0.1 eV. The transitions between bands are smeared by 0.1 eV, and their lifetimes, which would smooth peaks and dips, are left out.", "A reflectance is a flat surface's at normal incidence, and the colour is that of its mirror reflection in daylight. They and ε are means over polarisations. The film is free-standing and has that mean ε, and the sunlight is AM1.5G. The sphere is far smaller than the wavelength, and a value for a range is a mean over photon energy.", "r²SCAN puts the filled d bands of Cu too high, so any transitions from them begin too low, in a true metal by some tenths of an eV.", "The remaining notes are on the crystal's structure and ground state.", "r²SCAN puts Cu's and Ag's filled d levels too high, so such a compound's gap is typically 0.6 to 1.1 eV too narrow, and can close."], "caution": "Some of these results are doubtful; see the notes after them.", "structure": {"cell": {"a": 12.662, "b": 3.872, "c": 7.375, "beta": 120.85}, "sites": [["Cu", "4i", 0.0571, 0, 0.3377], ["Cu", "4i", 0.2835, 0, 0.4266], ["Cu", "4i", 0.3819, 0, 0.8398], ["Se", "4i", 0.1648, 0, 0.7052], ["S", "2a", 0, 0, 0]], "relaxed_in": "r²SCAN", "starting_structure": "a calculated one from the Alexandria database"}, "values": {"unscreened_plasma_energy_of_free_electrons_eV": null, "polarisation_of_plasmon_and_onset": "none, as they are those of the mean ε", "lowest_plasmon_eV": null, "interband_onset_eV": null, "reflectance_percent": {"450 nm": 38, "550 nm": 42, "633 nm": 40, "650 nm": 40}, "permittivity_at_633_nm": {"ε1": 12, "ε2": 11}, "interband_ε2": {"0.5 eV": 0.61, "0.75 eV": 3.3, "1 eV": 6.4, "1.25 eV": 6.7, "1.5 eV": 7.6, "2 eV": 11, "3 eV": 8.3, "5 eV": 7.5}, "colour_CIELAB": {"L*": 71, "a*": -5, "b*": 4, "C*": 7}, "sunlight_absorbed_by_an_opaque_piece_percent": 62, "daylight_through_a_10_nm_film_percent": 32, "width_of_hyperbolic_range_eV": 0.0, "absorption_of_a_small_sphere_in_water_um2_per_um3": {"400 to 700 nm": 13, "700 to 1350 nm": 2.8}, "mean_interband_ε2_from_800_to_2500_nm": 5.2}, "ground_state": {"method": "r²SCAN", "program": "dft", "energy_above_hull_meV_per_atom": 86, "magnetic_order": "none"}, "notes_on_the_results": {"notes": ["In this method it is a semimetal, whose few free carriers depend on how the Fermi level is smeared. Their plasma energy comes out about 0.7 eV (1.1 along b, 0.5 at 8° from c and 0.3 nearly perpendicular to the bc plane), which is too rough to count as a value, and the plasmon gets none either.", "Up to 8 eV, the mean ε₂ of the transitions between bands has a local peak of 14 at 2.3 eV. It is already over 1 at 0.3 eV, the lowest energy that is looked at, so no onset is given. But it falls under 1 higher up. Counting only energies below 5 eV, it stays there longest from 0.31 eV, and that stretch ends at 0.61 eV.", "At 633 nm, depending on the polarisation, the reflectance runs from 36 to 44%, a contrast of 9 points by the unrounded values.", "The absorption of a small sphere of it in water has no strong, clear peak between 0.5 and 5 eV, but rises to 44 μm² per μm³ by 5 eV. The sphere's plasmon needs ε₁ near −3.5 and a small ε₂.", "From 7.41 eV to 8 eV, the highest that is looked at, ε₁ is negative for one polarisation and positive for another, and that is the widest of several such stretches. But to count as hyperbolic it has to be larger in size than ε₂ in both, and no such range is 0.05 eV wide. Within that stretch it comes nearest at 7.99 eV, where ε is −0.69 + 5.3i at 52° from c and 1.0 + 5.5i along b."]}, "run_times": {"this_property": ["r²SCAN single point with independent-particle optics (9 atoms, 384 k-points, 96-point k-mesh for the optics, 124 bands, k·p interpolation between the k-points): 56 s on 4 vCPUs (AMD EPYC)."]}}